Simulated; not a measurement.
{"formula": "RbCoHfS3", "space_group": "P2_1/m", "property": "effective masses", "method": {"name": "r²SCAN without spin–orbit coupling or phonons, as the bare bands' conductivity masses, averaged over each edge's carriers at 300 K", "program": "The DFT code and BoltzTraP2 26.3.1", "known_error": "We have no test on magnets or on bands as narrow as its holes', whose masses depend strongly on the functional, and whose real carriers often hop as small polarons."}, "notes": ["A carrier's mass is the harmonic mean over directions.", "The distance to the next band is the least at one k-point, among the states within 0.1 eV of the edge.", "The moments are held in their order, which a real crystal may have lost at 300 K. Another order, even of nearly the same energy, can halve or double a heavy mass.", "Coordinates of k are in the reciprocal axes of the conventional cell.", "The remaining notes are on the crystal's structure and ground state.", "r²SCAN's large moments can open a gap in a chalcogenide or pnictide of Fe, Co or Ni that is really a metal, as FeSe is, though a real gap may also be over twice as wide.", "r²SCAN can choose the wrong magnetic order, or give one to a crystal that really has none."], "caution": "Some of these results are doubtful; see the notes after them.", "structure": {"cell": {"a": 8.775, "b": 3.698, "c": 9.37, "beta": 113.78}, "sites": [["Rb", "2e", 0.2277, 0.25, 0.2511], ["Co", "2e", 0.0798, 0.25, 0.6046], ["Hf", "2e", 0.687, 0.25, 0.1627], ["S", "2e", 0.1249, 0.25, 0.8623], ["S", "2e", 0.5266, 0.25, 0.8564], ["S", "2e", 0.7908, 0.25, 0.4533]], "relaxed_in": "r²SCAN", "starting_structure": "a calculated one from the Alexandria database"}, "values": {"electron_mass_mₑ": 0.7, "electron_masses_by_direction_mₑ": {"along b": 0.32, "at 9° from the normal to the bc plane": 1.1, "at 9° from c": 3.3}, "electron_density_of_states_mass_mₑ": 0.99, "effective_density_of_conduction_states_at_300_K_per_cm3": 2.5e+19, "conduction_bottom_at": "zone-boundary point k = (0, 0, 0.5)", "distance_to_the_next_conduction_band_of_its_spin_eV": 0.29, "hole_mass_mₑ": 4.4, "hole_masses_by_direction_mₑ": {"along b": 1.9, "at 11° from [101]": 10, "at 7° from [10−1]": 23}, "hole_density_of_states_mass_mₑ": 7.4, "effective_density_of_valence_states_at_300_K_per_cm3": 5.1e+20, "valence_top_at": "near k = (0, 0.1, 0.06)", "distance_to_the_next_valence_band_of_its_spin_eV": 0.38}, "ground_state": {"method": "r²SCAN", "program": "dft", "energy_above_hull_meV_per_atom": 0, "magnetic_order": "antiferromagnetic"}, "notes_on_the_results": {"notes": ["HSE06 puts the valence top at Γ, so the holes' masses may differ from these.", "The gap of these bands, 0.69 eV, is well under HSE06's, 1.24, but HSE06 can overstate the gaps of such compounds, so either may be the nearer.", "The remaining notes are on the crystal's structure and ground state.", "Against the structure on which the magnetic orders were first compared, the lowest one's relaxation shifts atoms by up to 0.10 Å."]}, "run_times": {"this_property": ["r²SCAN single point with band energies, 7 runs (12 atoms, 144 k-points, spin-polarised): from 30 s (bands at 1 k-point) to 99 s (bands at 320 k-points) on 16 vCPUs, summing to 7.8 min.", "BoltzTraP2, band interpolation and Boltzmann transport (12 atoms, 8 bands, 718 irreducible k-points): 41 s on 4 vCPUs (AMD EPYC).", "Together these used 2.1 vCPU-hours."]}}